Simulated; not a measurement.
{"formula": "Y2ZrO5", "space_group": "Pnma", "property": "elastic stiffness", "method": {"name": "r²SCAN, from the stresses under strains of about 1% with the atoms relaxed, at 0 K", "program": "dft", "known_error": "In our tests of r²SCAN on semiconductors and insulators without moments, the bulk modulus was typically 6% from the measured one (167 crystals), and the shear modulus 4%, mostly too high (57)."}, "notes": ["The constants are the independent ones, in Voigt's notation, with x along a and y in the plane of a and b.", "The first three moduli are a polycrystal's, as Hill's means of Reuss's and Voigt's bounds, and they give the sound speeds and the Debye temperature. The hydrostatic bulk modulus is a single crystal's, in the limit of zero pressure. The minimum conductivity is Cahill's estimate of what vibrations alone would carry in the same solid fully disordered, at high temperature, and isn't the crystal's.", "An elastically stable crystal can still have unstable vibrations.", "The remaining notes are on the crystal's structure and ground state.", "The gap in r²SCAN is typically 20 to 30% too narrow, by our tests."], "values": {"bulk_modulus_GPa": 187, "shear_modulus_GPa": 104, "young_modulus_GPa": 263, "poisson_ratio": 0.26, "elastically_stable": true, "elastic_constants_GPa": {"C11": 304, "C12": 122, "C13": 114, "C22": 400, "C23": 113, "C33": 294, "C44": 102, "C55": 102, "C66": 103}, "density_g_per_cm3": 6.15, "hydrostatic_bulk_modulus_GPa": 185, "bulk_modulus_bounds_GPa": [185, 188], "shear_modulus_bounds_GPa": [104, 105], "universal_anisotropy_index": 0.08, "bulk_over_shear_modulus": 1.79, "young_moduli_along_x_y_z_GPa": [242, 333, 238], "linear_compressibilities_along_x_y_z_per_TPa": [1.97, 1.3, 2.14], "longitudinal_sound_speed_km_per_s": 7.28, "transverse_sound_speed_km_per_s": 4.12, "mean_sound_speed_km_per_s": 4.58, "debye_temperature_K": 599, "minimum_lattice_thermal_conductivity_W_per_m_K": 1.7}, "structure": {"cell": {"a": 9.63, "b": 6.559, "c": 5.972}, "sites": [["Y", "8d", 0.1747, 0.0015, 0.0176], ["Zr", "4c", 0.0055, 0.25, 0.5611], ["O", "4c", 0.004, 0.25, 0.9421], ["O", "4c", 0.1843, 0.25, 0.3331], ["O", "4c", 0.2926, 0.25, 0.8117], ["O", "8d", 0.0949, 0.5283, 0.6538]], "relaxed_in": "r²SCAN", "starting_structure": "a calculated one from the Alexandria database"}, "ground_state": {"method": "r²SCAN", "program": "dft", "energy_above_hull_meV_per_atom": 30, "magnetic_order": "none"}, "run_times": {"this_property": ["r²SCAN relaxation in a fixed cell for the elastic constants, 4 runs (32 atoms, 75 k-points): from 18 s (5 steps) to 44 s (4 steps) on 16 vCPUs, summing to 2.1 min.", "r²SCAN relaxation in a fixed cell for the elastic constants (32 atoms, 75 k-points, 5 steps): 92 s on 4 vCPUs (Intel Xeon Platinum 8488C).", "r²SCAN relaxation in a fixed cell for the elastic constants, 2 runs (32 atoms, 75 k-points): 4 s (2 steps) and 4 s (4 steps) on one H100 GPU.", "Together these used 39 vCPU-minutes and 7 s of an H100."]}}